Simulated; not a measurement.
{"formula": "BaAu2In", "space_group": "Pnma", "property": "plasma frequency and Fermi velocity", "method": {"name": "r²SCAN", "program": "The DFT code and BoltzTraP2 26.3.1", "known_error": "In our tests on 28 metals, its plasma frequencies missed the measured ones by 13% in the median and were mostly too high, most of all in the magnets Fe and FeSn, at 1.7 and 2.6 times the measured."}, "notes": ["BoltzTraP2 interpolated the bands from 3887 irreducible k-points. The sums over the Fermi surface are at 300 K, without spin–orbit coupling. The plasma frequency is Drude's, unscreened. All electrons are taken to have one mean free path λ, which isn't calculated. Correlations that make electrons heavier are left out."], "values": {"plasma_frequency_eV": 2.78, "rms_fermi_velocity_1e5_m_per_s": 5.23, "resistivity_times_mean_free_path_1e-16_ohm_m2": 36.9, "lowest_plasma_frequency_eV": 1.94, "highest_plasma_frequency_eV": 3.53, "resistivity_times_mean_free_path_along_best_axis_1e-16_ohm_m2": 24.6, "resistivity_times_mean_free_path_along_worst_axis_1e-16_ohm_m2": 59.6}, "structure": {"cell": {"a": 8.209, "b": 7.256, "c": 7.217}, "sites": [["Ba", "4c", 0.0099, 0.25, 0.1678], ["Au", "8d", 0.1802, 0.0558, 0.566], ["In", "4c", 0.3614, 0.25, 0.8394]], "relaxed_in": "r²SCAN", "starting_structure": "a calculated one from the Alexandria database"}, "ground_state": {"method": "r²SCAN", "program": "dft", "energy_above_hull_meV_per_atom": 42, "magnetic_order": "none"}, "notes_on_the_results": {"notes": ["The plasma frequency is 3.53 eV along b, 2.63 along c and 1.94 along a, with a root mean square of 2.78. On their own k-mesh, these sums have 0.29 states per eV and atom at the Fermi level.", "The resistivity times λ is 24.6 × 10⁻¹⁶ Ω m² along b, 42.0 along c and 59.6 along a, with a harmonic mean of 36.9."]}, "run_times": {"this_property": ["r²SCAN single point with band energies, 17 runs (16 atoms, 120 k-points): from 10 s (bands at 45 k-points) to 89 s (bands at 648 k-points) on 16 vCPUs, summing to 14 min.", "BoltzTraP2, band interpolation and Boltzmann transport, 5 runs (16 atoms): from 2 s (8 bands, 45 irreducible k-points) to 15 s (8 bands, 1,530 irreducible k-points) on 4 vCPUs (AMD EPYC), summing to 29 s.", "BoltzTraP2, band interpolation and Boltzmann transport (16 atoms, 8 bands, 3,887 irreducible k-points): 60 s on 32 vCPUs (AMD EPYC).", "Together these used 4.2 vCPU-hours."]}}